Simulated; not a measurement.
{"formula": "Sr2Ge2Sb", "space_group": "P4/mbm", "property": "electric field gradients and quadrupole couplings", "method": {"name": "r²SCAN+rVV10", "program": "dft", "known_error": "In our tests on 74 crystals, 83 quadrupole couplings of various elements lay typically 10% from the measured ones, and within 25% four times in five, though small ones can be far off."}, "notes": ["The gradients are for atoms at rest. Vzz is the tensor's principal value of largest size. A coupling is the size of eQVzz/h, for the isotope's tabulated quadrupole moment Q (Stone, IAEA, INDC(NDS)-0833, 2021).", "Spin–orbit coupling is left out, which can move the gradients at and beside Sb. In our tests it moved some heavy elements' by next to nothing, and Bi's in Bi₂Se₃ by over half."], "caution": "Some of these results are doubtful; see the notes after them.", "values": {"sites": {"Sr": {"Vzz_1e21_V_per_m2": 4.6, "asymmetry": 0.61, "isotope": "87Sr", "quadrupole_coupling_size_MHz": 33.9, "highest_NQR_line_MHz": 5.48}, "Ge": {"Vzz_1e21_V_per_m2": -11.5, "asymmetry": 0.5, "isotope": "73Ge", "quadrupole_coupling_size_MHz": 54.5, "highest_NQR_line_MHz": 8.89}, "Sb": {"Vzz_1e21_V_per_m2": -36.7, "asymmetry": 0.0, "Vzz_axis": "along c", "isotope": "121Sb", "quadrupole_coupling_size_MHz": 482, "highest_NQR_line_MHz": 145}}}, "structure": {"cell": {"a": 7.734, "c": 4.617}, "sites": [["Sr", "4g", 0.1806, 0.6806, 0], ["Ge", "4h", 0.3854, 0.8854, 0.5], ["Sb", "2b", 0, 0, 0.5]], "relaxed_in": "r²SCAN+rVV10", "starting_structure": "a calculated one from the Alexandria database"}, "ground_state": {"method": "r²SCAN+rVV10", "program": "dft", "energy_above_hull_meV_per_atom": 127, "magnetic_order": "none"}, "notes_on_the_results": {"notes": ["By Löwdin's projections, Sb's p orbital along the axis of Vzz holds 1.35 electrons, and the two across it 0.94 each on average. These counts move charge from anions to cations, so they compare only between sites with like neighbours, and to about 0.03 electron. In our tests such counts followed large changes of a gradient, but not always those of about 10%.", "At Sr and Ge, a coarser mesh of k-points may change the gradient by up to a quarter, or by 0.04 × 10²¹ V/m² where it is small."]}, "run_times": {"this_property": ["r²SCAN+rVV10 single point with electric field gradients, 2 runs (10 atoms): 14 s (648 k-points) and 25 s (1,408 k-points) on 16 vCPUs (Intel Xeon).", "r²SCAN+rVV10 single point (10 atoms, 350 k-points): 88 s on 4 vCPUs (Intel Xeon).", "Together these used 16 vCPU-minutes."]}}